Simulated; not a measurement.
{"formula": "Nb3Rh", "space_group": "Pm-3n", "property": "core-level binding energy in X-ray photoemission", "of": {"line": "Nb 3d5/2"}, "method": {"name": "HSE06 without the valence electrons' spin–orbit coupling, with a core electron lifted to the Fermi level on one atom in a supercell of 32 atoms, and the valence electrons relaxed (ΔSCF)", "program": "dft", "known_error": "In our tests without moments, this calculation in HSE06 put 15 measured lines of elements past Ti too low by 0.4 to 2.8 eV, so only differences between one element's crystals should be set against measurements."}, "notes": ["The energies are the calculation's own, with no measured line to set their scale. In the supercell, the DFT code's search for a lower state of the electrons was off. Satellites, vibrations and surfaces are left out."], "structure": {"cell": {"a": 5.149}, "sites": [["Nb", "6c", 0.25, 0, 0.5], ["Rh", "2a", 0, 0, 0]], "relaxed_in": "r²SCAN", "starting_structure": "a measured one from the Crystallography Open Database"}, "values": {"binding_energy_from_the_fermi_level_eV": 201.78, "counted_from": "the Fermi level"}, "ground_state": {"method": "r²SCAN", "program": "dft", "energy_above_hull_meV_per_atom": 0, "magnetic_order": "none"}, "notes_on_the_results": {"notes": ["The same calculation in plain r²SCAN gives 203.17 eV. Part of that difference is the core's own, and alike in all of the element's crystals."]}, "run_times": {"this_property": ["HSE06 single point (8 atoms, 256 k-points): 42 s on 16 vCPUs (AMD EPYC).", "HSE06 ΔSCF core-level binding energy from a ground state and a spin-polarised core-hole run (32 atoms, 4×4×4 k-mesh): 17 min on 32 vCPUs (AMD EPYC).", "r²SCAN single point (8 atoms, 256 k-points): 5 s on 4 vCPUs (AMD EPYC).", "r²SCAN ΔSCF core-level binding energy from a ground state and a spin-polarised core-hole run (32 atoms, 4×4×4 k-mesh): 67 s on 16 vCPUs (AMD EPYC).", "Together these used 9.7 vCPU-hours."]}}